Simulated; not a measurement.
{"subject": "A step of wet etching: the Si–C bond of Si(OSiH₃)₃–CH₃, attacked in water by peracetic acid, as an oxidant, with 3 further water molecules", "context": "The cluster is a free molecule that stands for one site of a low-k organosilicate, with no lattice to hold it. The etchant is met in mixtures of HF, H₂O₂ and acetic acid. Clusters and etchants are crossed systematically, so this needn't be a workable etch, and one step's rate isn't a film's etch rate.", "cluster_smiles": "[SiH3]O[Si:1](O[SiH3])(O[SiH3])[CH3:2]", "etchant_smiles": "[OH:3][O:4]C(C)=O", "numbered_atoms": "1 is the centre, 2 leaves it, and 3 or an atom like it attacks, and parts from 4. Protons on N, O, S and halogens are free to move, so the names are of the starting forms.", "total_charge": 0, "method": {"search": "A learned potential (OrbMol-v2), with a correction for the solvent that we fitted to DFT, searched at random for the complexes, intermediates and saddles, with protons passing directly or by way of the other molecules. It kept only paths on which the named etchant breaks the named bond, though a water may bind the centre too, and which leave the cluster's other bonds whole. So an attack by another of the molecules, on another bond or on a capping group may be faster. Most of that search ran on a quicker network that we taught to copy the potential, which then refined the lowest. All structures are closed shells, so no path by way of radicals, or of the solid's own electrons and holes, was searched.", "structures_and_vibrations": "B3LYP-D4 in PySCF, in a C-PCM continuum of water with SMD's radii (but at least 2 Å for metals), then converged the lowest candidates, followed each saddle downhill to both its ends by relaxations in short steps, and gave the vibrations, by differences of its forces. Its basis is def2-SVP on H to F, and def2-TZVP on heavier atoms without the main groups' f functions, with diffuse functions on N, chalcogens and halogens. Every structure, vibration and energy here is from DFT or beyond. ", "energies": "Final energies are single points by PySCF, in the def2-TZVPD basis with density fitting, in SMD's continuum of water at 25 °C, with SMD18's radii for Br and I and at least 2 Å for each metal. Elements past Kr have def2's scalar-relativistic core potentials, and there is no other relativity, no spin–orbit coupling and no counterpoise correction. The second continuum is C-PCM, with 1.2 times the van der Waals radii (1.32 Å for H, and at least 2.4 Å for metals) and no surface tensions. The values in a vacuum are on the same structures. There most ions with two or more negative charges don't bind their last electrons, which only the basis holds in. CCSD(T) is a composite estimate of its basis limit in a vacuum, with ωB97M-V's solvation energy added: Hartree–Fock in quadruple zeta, MP2's correlation extrapolated from triple and quadruple zeta (both by PySCF), and Psi4's DLPNO-CCSD(T) less its local MP2 in triple zeta, with its normal cut-offs, but for a tight one on pairs and looser ones on triples. The bases are jun-cc-pV(n+d)Z for H, B to F and Al to Cl, cc-pwCVnZ for the d block, and aug-cc-pwCVnZ less its highest diffuse shell for the heavier p block, with core potentials from Cu on. The d block's outer cores and the heavier p block's d shells are correlated, and other cores are frozen. On 14 small reactions of ours, the local approximation was 0.014 eV (0.6% of their mean size) from canonical CCSD(T) on average, and at most 0.04 eV (3%), and bound every complex a little too weakly.", "charges_and_bond_orders": "Charges, Wiberg's bond orders (both in intrinsic atomic orbitals) and frontier levels are ωB97M-V's in SMD. Atoms are numbered by their lines in that point's own structure, and angles are in degrees.", "free_energies": "A free energy adds to each method's energy the zero-point and thermal terms of a rigid rotor and harmonic oscillator, with Grimme's free-rotor entropy for soft modes, at 1 mol/L. Each state is the lowest arrangement that was found for it, with no symmetry number or entropy of conformers, so values are for one bond. Changes of conformer and of hydrogen bonds, the moves of protons away from an intermediate's centre or within the reactants' and products' complexes, and a metal's uptake of water are all taken to be fast.", "barriers_and_rates": "The barrier is the largest rise in free energy along the path, from the separate reactants, their complex, or any intermediate that is reached before that rise's top. B3LYP-D4, with estimated thermal terms, judges which minima off the path are so reached. But where such a minimum seemed deep enough to raise the barrier, and its way in lay within about 30 kJ/mol of that top, ωB97M-V at 25 °C settles it for all methods. Every method's barrier is along the path that is lowest by ωB97M-V, which needn't be its own lowest. Rates are Eyring's, with no tunnelling or recrossing. The continuum is that of pure water at 25 °C at every temperature, which is a rough stand-in for a hot or concentrated bath, and its own entropy is counted in the energy. Bringing molecules together costs a gas's entropy here, so a barrier from the separate reactants probably grows too fast with temperature, by roughly 15 kJ/mol in 100 K, and these rates give no reliable activation energy."}, "known_errors": "These calculations missed their check against measurements, in every method. On 31 measured rates of molecules in water, ωB97M-V's barriers are 13 kJ/mol (17%) off on average, which is over a hundredfold in rate. It orders 49 of 53 clearly different pairs of molecules' rates rightly, but its differences are about as far off as the measured ones are large. Against 19 etch rates of Si, Ge and their compounds, each taken as one site's barrier, it's 27 kJ/mol (30%) off, and orders only 16 of 21 clear pairs rightly, so it doesn't predict selectivities. Its 22 activation energies are 30 kJ/mol (51%) too low on average. No molecule tested an oxidation, fluoride's attack on Si, or any bond of Si or Ge but Si–O, and nothing tested HfO₂, ZrO₂, a low-k film or any III–V compound but AlN. In our oxidations by peroxides, ωB97M-V is on average 14 kJ/mol (about 12% of the barrier) above CCSD(T) at 100 highest saddles whose O–O is over 1.7 Å, by up to 49, but on average level with it at 292 shorter ones. So a barrier with a long O–O is probably too high, and its choice between two mechanisms with unlike O–O lengths is unreliable. The products' complex is the lowest oxidised form that was found, which may lie further steps beyond the last saddle. In our own tests, three new searches in place of the one, with an earlier and less thorough way of following them up, moved 102 barriers by 4 kJ/mol (6%) on average, 13 of them by over 10, and by at most 26. Converging and vibrating the structures again in a triple-zeta basis on every atom moved 21 smaller cases' barriers by 1.2 kJ/mol (1.4%) on average, and by at most 4. The forces leave out the grid's response. Adding it, on a finer grid, moved 34 structures' free energies by 0.3 kJ/mol on average (0.4% of a typical barrier), and by at most 3.", "separate_reactants": {"about": "The zero of every level is the cluster alone at 1 mol/L, and the etchant together with its waters at 1 mol/L, each in the continuum.", "cluster": {"centre": "Si2", "centre's_charge": 1.84, "centre's_neighbours": [{"atoms": "Si2–C1", "group": "CH₃, which leaves", "length_ang": 1.834, "bond_order": 0.82, "charge": -0.93}, {"atoms": "Si2–O3", "group": "O(Si)", "length_ang": 1.637, "bond_order": 0.72, "charge": -1.01, "hydrogen_bonds_accepted": 0, "angle_from_the_leaving_atom": 111}, {"atoms": "Si2–O5", "group": "O(Si)", "length_ang": 1.637, "bond_order": 0.72, "charge": -1.01, "hydrogen_bonds_accepted": 0, "angle_from_the_leaving_atom": 111}, {"atoms": "Si2–O7", "group": "O(Si)", "length_ang": 1.637, "bond_order": 0.72, "charge": -1.01, "hydrogen_bonds_accepted": 0, "angle_from_the_leaving_atom": 111}], "highest_filled_eV": -10.901, "lowest_empty_eV": 0.839}, "etchant_with_its_waters": {"molecules": "C₂H₄O₃ + 3 H₂O", "highest_filled_eV": -11.032}}, "mechanism": "oxidation in several steps", "lowest_path_found": [{"point": "the reactants' complex", "molecules": "Si₄CH₁₂O₃ + C₂H₄O₃ + 3 H₂O", "free_energy_at_25_C_kJ_per_mol": {"ωB97M-V": 25.4, "PBE0-D3(BJ)": 26.0, "r²SCAN-D4": 25.4, "LC-ωPBE-D3(BJ)": 24.8, "ωB97M-V in C-PCM": 33.0}, "energy_without_thermal_terms_by_ωB97M-V_kJ_per_mol": -39.1, "centre": "Si3", "centre's_charge": 1.84, "centre's_neighbours": [{"atoms": "Si3–C8", "group": "CH₃, which leaves", "length_ang": 1.837, "bond_order": 0.81, "charge": -0.94}, {"atoms": "Si3–O2", "group": "O(Si)", "length_ang": 1.652, "bond_order": 0.69, "charge": -1.0, "hydrogen_bonds_accepted": 1, "angle_from_the_leaving_atom": 110}, {"atoms": "Si3–O4", "group": "O(Si)", "length_ang": 1.623, "bond_order": 0.74, "charge": -1.0, "hydrogen_bonds_accepted": 0, "angle_from_the_leaving_atom": 112}, {"atoms": "Si3–O6", "group": "O(Si)", "length_ang": 1.631, "bond_order": 0.74, "charge": -1.0, "hydrogen_bonds_accepted": 0, "angle_from_the_leaving_atom": 111}]}, {"point": "saddle 1", "what": "Between the two ends of its descents, Si3–O9 forms, H34 moves from O9 to O14, H35 moves from O14 to O15 and H38 moves from O15 to O16.", "unstable_mode_per_cm": "555i", "that_mode_mostly_changes": ["O14–H35", "O15–H35"], "free_energy_at_25_C_kJ_per_mol": {"ωB97M-V": 93.2, "PBE0-D3(BJ)": 92.3, "r²SCAN-D4": 80.1, "LC-ωPBE-D3(BJ)": 93.1, "ωB97M-V in C-PCM": 101.8}, "energy_without_thermal_terms_by_ωB97M-V_kJ_per_mol": 26.9, "note": "By ωB97M-V, with the thermal terms, it lies under a neighbouring minimum, and so is no barrier from that side.", "centre": "Si3", "centre's_charge": 1.76, "centre's_neighbours": [{"atoms": "Si3–C8", "group": "CH₃, which leaves", "length_ang": 1.868, "bond_order": 0.79, "charge": -0.91}, {"atoms": "Si3–O2", "group": "O(Si)", "length_ang": 1.666, "bond_order": 0.69, "charge": -1.01, "hydrogen_bonds_accepted": 0, "angle_from_the_leaving_atom": 120}, {"atoms": "Si3–O4", "group": "O(Si)", "length_ang": 1.691, "bond_order": 0.65, "charge": -0.99, "hydrogen_bonds_accepted": 1, "angle_from_the_leaving_atom": 122}, {"atoms": "Si3–O6", "group": "O(Si)", "length_ang": 1.753, "bond_order": 0.55, "charge": -1.02, "hydrogen_bonds_accepted": 0, "angle_from_the_leaving_atom": 97}, {"atoms": "Si3–O9", "group": "O(O)", "length_ang": 1.946, "bond_order": 0.38, "charge": -0.48, "hydrogen_bonds_accepted": 1, "angle_from_the_leaving_atom": 91}], "other_changing_bonds": [{"atoms": "O9–H34", "length_ang": 1.537, "bond_order": 0.18}, {"atoms": "O14–H34", "length_ang": 1.025, "bond_order": 0.66}, {"atoms": "O14–H35", "length_ang": 1.227, "bond_order": 0.4}, {"atoms": "O15–H35", "length_ang": 1.192, "bond_order": 0.44}, {"atoms": "O15–H38", "length_ang": 1.027, "bond_order": 0.66}, {"atoms": "O16–H38", "length_ang": 1.557, "bond_order": 0.18}]}, {"point": "intermediate 1", "what": "an adduct", "molecules": "Si₄C₃H₁₅O₆⁻ + H₃O⁺ + 2 H₂O", "free_energy_at_25_C_kJ_per_mol": {"ωB97M-V": 93.9, "PBE0-D3(BJ)": 94.7, "r²SCAN-D4": 85.7, "LC-ωPBE-D3(BJ)": 95.3, "ωB97M-V in C-PCM": 98.4}, "energy_without_thermal_terms_by_ωB97M-V_kJ_per_mol": 21.5, "centre": "Si3", "centre's_charge": 1.76, "centre's_neighbours": [{"atoms": "Si3–C8", "group": "CH₃, which leaves", "length_ang": 1.868, "bond_order": 0.79, "charge": -0.91}, {"atoms": "Si3–O2", "group": "O(Si)", "length_ang": 1.665, "bond_order": 0.7, "charge": -1.01, "hydrogen_bonds_accepted": 0, "angle_from_the_leaving_atom": 120}, {"atoms": "Si3–O4", "group": "O(Si)", "length_ang": 1.707, "bond_order": 0.62, "charge": -0.98, "hydrogen_bonds_accepted": 1, "angle_from_the_leaving_atom": 123}, {"atoms": "Si3–O6", "group": "O(Si)", "length_ang": 1.751, "bond_order": 0.55, "charge": -1.02, "hydrogen_bonds_accepted": 0, "angle_from_the_leaving_atom": 97}, {"atoms": "Si3–O9", "group": "O(O)", "length_ang": 1.93, "bond_order": 0.39, "charge": -0.5, "hydrogen_bonds_accepted": 1, "angle_from_the_leaving_atom": 91}]}, {"point": "saddle 2", "what": "Between the two ends of its descents, C8–O9 forms, Si3–C8 breaks, O9–O10 breaks and H34 moves from O14 to O13.", "unstable_mode_per_cm": "513i", "that_mode_mostly_changes": ["O9–O10", "C8–O9"], "free_energy_at_25_C_kJ_per_mol": {"ωB97M-V": 169.8, "PBE0-D3(BJ)": 151.5, "r²SCAN-D4": 107.8, "LC-ωPBE-D3(BJ)": 192.0, "ωB97M-V in C-PCM": 181.0}, "energy_without_thermal_terms_by_ωB97M-V_kJ_per_mol": 96.7, "centre": "Si3", "centre's_charge": 1.79, "centre's_neighbours": [{"atoms": "Si3–C8", "group": "CH₃, which leaves", "length_ang": 2.049, "bond_order": 0.51, "charge": -0.78}, {"atoms": "Si3–O2", "group": "O(Si)", "length_ang": 1.69, "bond_order": 0.63, "charge": -1.0, "hydrogen_bonds_accepted": 1, "angle_from_the_leaving_atom": 91}, {"atoms": "Si3–O4", "group": "O(Si)", "length_ang": 1.705, "bond_order": 0.6, "charge": -1.01, "hydrogen_bonds_accepted": 0, "angle_from_the_leaving_atom": 169}, {"atoms": "Si3–O6", "group": "O(Si)", "length_ang": 1.667, "bond_order": 0.66, "charge": -1.01, "hydrogen_bonds_accepted": 0, "angle_from_the_leaving_atom": 93}, {"atoms": "Si3–O9", "group": "O(O)", "length_ang": 1.696, "bond_order": 0.64, "charge": -0.51, "hydrogen_bonds_accepted": 1, "angle_from_the_leaving_atom": 73}], "other_changing_bonds": [{"atoms": "C8–O9", "length_ang": 2.233, "bond_order": 0.24}, {"atoms": "O9–O10", "length_ang": 1.71, "bond_order": 0.64}, {"atoms": "O13–H34", "length_ang": 1.554, "bond_order": 0.16}]}, {"point": "the products' complex", "molecules": "Si₄H₁₀O₄ + C₂H₄O₂ + CH₄O + 2 H₂O", "free_energy_at_25_C_kJ_per_mol": {"ωB97M-V": -311.1, "PBE0-D3(BJ)": -307.6, "r²SCAN-D4": -305.1, "LC-ωPBE-D3(BJ)": -311.4, "ωB97M-V in C-PCM": -304.9}, "energy_without_thermal_terms_by_ωB97M-V_kJ_per_mol": -385.4, "centre": "Si3", "centre's_charge": 1.93, "centre's_neighbours": [{"atoms": "Si3–C8", "group": "CH₃(O), which leaves", "length_ang": 4.828, "bond_order": 0, "charge": -0.22}, {"atoms": "Si3–O2", "group": "O(Si)", "length_ang": 1.638, "bond_order": 0.7, "charge": -1.01, "hydrogen_bonds_accepted": 1}, {"atoms": "Si3–O4", "group": "O(Si)", "length_ang": 1.622, "bond_order": 0.72, "charge": -1.01, "hydrogen_bonds_accepted": 0}, {"atoms": "Si3–O6", "group": "O(Si)", "length_ang": 1.62, "bond_order": 0.73, "charge": -1.01, "hydrogen_bonds_accepted": 0}, {"atoms": "Si3–O15", "group": "OH", "length_ang": 1.617, "bond_order": 0.8, "charge": -0.93, "hydrogen_bonds_accepted": 0}]}], "barrier": {"at_25_C_kJ_per_mol": {"ωB97M-V": 169.8, "PBE0-D3(BJ)": 151.5, "r²SCAN-D4": 107.8, "LC-ωPBE-D3(BJ)": 192.0, "ωB97M-V in C-PCM": 181.0}, "range_over_the_methods_kJ_per_mol": 84.2, "that_range_as_percent_of_ωB97M-V's_barrier": 50, "by_ωB97M-V_it_runs": "from the separate reactants to saddle 2", "its_parts_by_ωB97M-V_kJ_per_mol": {"energy_in_a_vacuum": 103.4, "the_continuum": -6.7, "zero_point_energy": 8.2, "thermal_enthalpy": -5.6, "minus_T_times_entropy": 70.6}, "the_same_rise_by_the_structures'_B3LYP-D4_kJ_per_mol": 146.6}, "rates": [{"celsius": 25, "barrier_by_ωB97M-V_kJ_per_mol": 169.8, "log10_of_the_rate_per_second_with_1_mol_per_L_of_etchant": {"ωB97M-V": -17.0, "PBE0-D3(BJ)": -13.8, "r²SCAN-D4": -6.1, "LC-ωPBE-D3(BJ)": -20.8, "ωB97M-V in C-PCM": -18.9}, "log10_of_the_dilute_rate_constant_from_the_separate_reactants_by_ωB97M-V_L_per_mol_s": -17.0}, {"celsius": 80, "barrier_by_ωB97M-V_kJ_per_mol": 182.1, "log10_of_the_rate_per_second_with_1_mol_per_L_of_etchant": {"ωB97M-V": -14.1, "PBE0-D3(BJ)": -11.4, "r²SCAN-D4": -4.9, "LC-ωPBE-D3(BJ)": -17.4, "ωB97M-V in C-PCM": -15.7}}], "net_reaction": {"about": "That bond's reaction with the neutral reagent, between separate molecules in the continuum with no explicit water, each at 1 mol/L but for water, which is pure. The path's own products may differ from these, as by taking up water. Against eight measured equilibria, ωB97M-V's net reactions are 28 kJ/mol (109%) too favourable for the four in which HF replaces a borate's OH, and 6 (47%) off on average for the rest.", "smiles": "CC(=O)OO + C[Si](O[SiH3])(O[SiH3])O[SiH3] >> CC(=O)O + CO[Si](O[SiH3])(O[SiH3])O[SiH3]", "free_energy_at_25_C_kJ_per_mol": {"ωB97M-V": -325.9, "PBE0-D3(BJ)": -316.7, "r²SCAN-D4": -312.7, "LC-ωPBE-D3(BJ)": -325.9, "CCSD(T)": -333.3, "ωB97M-V in C-PCM": -325.1}, "energy_without_thermal_terms_by_ωB97M-V_kJ_per_mol": -336.2}, "starts_in_the_search": 6842, "series": ["Si–CH₃, with OH or OSiH₃ on the centre, in which what changes is the number of OSiH₃ groups on the centre", "Si(OSiH₃)₃–CH₃ with each etchant"], "structures_ang": {"the separate cluster": ["C -0.436 2.514 -1.015", "Si -0.142 0.832 -0.345", "O -1.552 0.116 0.077", "Si -2.288 -0.923 1.121", "O 0.814 0.897 0.982", "Si 1.932 0.108 1.898", "O 0.594 -0.116 -1.459", "Si 0.783 -1.652 -2.021", "H 0.515 2.979 -1.320", "H -0.908 3.155 -0.255", "H -1.099 2.469 -1.893", "H -1.984 -0.538 2.520", "H -1.806 -2.304 0.877", "H -3.748 -0.852 0.884", "H 2.375 1.025 2.972", "H 1.325 -1.108 2.493", "H 3.090 -0.284 1.059", "H -0.543 -2.267 -2.273", "H 1.557 -1.586 -3.281", "H 1.519 -2.465 -1.022"], "the reactants' complex": ["Si 2.342 0.120 -0.755", "O 0.705 -0.041 -0.985", "Si -0.492 0.774 -1.779", "O -1.793 0.766 -0.808", "Si -3.276 0.258 -0.324", "O 0.015 2.313 -1.963", "Si -0.095 3.885 -1.485", "C -0.830 -0.017 -3.402", "O -0.980 -1.686 2.361", "O -1.149 -0.286 2.132", "C 0.000 0.418 2.212", "C -0.261 1.883 2.055", "O 1.088 -0.088 2.404", "O -0.361 -2.499 -0.026", "O 2.243 -2.598 2.814", "O 1.768 -4.092 0.576", "H 2.627 1.335 0.040", "H 2.810 -1.090 -0.049", "H 3.011 0.229 -2.073", "H -3.701 1.079 0.832", "H -4.241 0.442 -1.437", "H -3.239 -1.173 0.053", "H 0.010 4.744 -2.687", "H 1.015 4.194 -0.553", "H -1.392 4.120 -0.808", "H -1.633 0.517 -3.935", "H 0.073 -0.010 -4.033", "H -1.144 -1.063 -3.259", "H -0.762 -2.034 1.425", "H -0.151 2.353 3.046", "H -1.264 2.087 1.665", "H 0.507 2.305 1.392", "H 0.028 -1.688 -0.410", "H 0.409 -3.109 0.105", "H 1.727 -1.771 2.693", "H 1.860 -3.021 3.598", "H 2.005 -3.584 1.393", "H 2.519 -3.971 -0.024"], "saddle 1": ["Si 1.272 2.209 -1.982", "O 0.910 0.823 -1.178", "Si 0.753 0.465 0.441", "O -0.755 0.759 1.150", "Si -1.177 1.904 2.266", "O 1.351 2.022 0.978", "Si 2.607 2.755 1.701", "C 2.060 -0.568 1.288", "O -0.218 -1.133 -0.097", "O 0.502 -1.919 -1.045", "C -0.080 -1.936 -2.253", "C 0.747 -2.710 -3.236", "O -1.136 -1.384 -2.510", "O -1.737 -2.634 1.308", "O -3.831 -1.660 0.602", "O -2.718 0.180 -0.813", "H 1.187 1.898 -3.431", "H 2.645 2.687 -1.685", "H 0.306 3.291 -1.671", "H -2.543 1.538 2.718", "H -0.271 1.891 3.439", "H -1.227 3.265 1.683", "H 2.752 2.328 3.120", "H 2.386 4.224 1.679", "H 3.894 2.468 1.011", "H 1.858 -0.559 2.374", "H 3.063 -0.134 1.145", "H 2.084 -1.615 0.958", "H -2.155 -0.360 -1.416", "H 0.087 -3.358 -3.829", "H 1.527 -3.302 -2.742", "H 1.221 -1.985 -3.918", "H -1.582 -2.475 2.254", "H -1.062 -2.060 0.794", "H -2.832 -2.182 0.988", "H -4.326 -2.284 0.045", "H -2.076 0.461 -0.124", "H -3.488 -0.911 -0.011"], "intermediate 1": ["Si 1.697 1.835 -2.096", "O 1.179 0.585 -1.166", "Si 0.751 0.456 0.437", "O -0.848 0.911 0.824", "Si -1.343 2.196 1.755", "O 1.314 2.057 0.866", "Si 2.494 2.863 1.640", "C 1.848 -0.491 1.617", "O -0.208 -1.161 0.002", "O 0.548 -2.053 -0.813", "C 0.050 -2.163 -2.044", "C 0.884 -3.060 -2.903", "O -0.965 -1.590 -2.424", "O -1.918 -2.570 1.529", "O -2.500 0.015 -1.038", "O -4.030 -1.518 0.252", "H 1.838 1.315 -3.478", "H 3.014 2.354 -1.649", "H 0.717 2.949 -2.103", "H -2.785 1.953 2.009", "H -0.627 2.234 3.049", "H -1.204 3.490 1.049", "H 2.408 2.676 3.113", "H 2.361 4.313 1.345", "H 3.848 2.421 1.206", "H 1.984 -1.542 1.324", "H 1.372 -0.484 2.613", "H 2.841 -0.028 1.727", "H -4.622 -1.036 0.852", "H 1.392 -2.431 -3.652", "H 0.225 -3.761 -3.435", "H 1.635 -3.605 -2.318", "H -1.230 -2.060 1.025", "H -1.798 -2.314 2.455", "H -3.192 -0.589 -0.534", "H -1.891 -0.616 -1.551", "H -3.337 -1.944 0.832", "H -1.903 0.392 -0.316"], "saddle 2": ["Si 1.164 0.227 2.852", "O 1.213 -0.498 1.358", "Si -0.110 -0.897 0.385", "O -1.175 0.123 1.242", "Si -2.708 -0.039 1.777", "O -0.894 -2.298 0.832", "Si -1.098 -3.901 0.593", "C 1.101 -1.878 -0.945", "O -0.336 -0.179 -1.135", "O -1.511 1.050 -1.310", "C -1.128 2.213 -0.878", "C -2.251 3.220 -0.824", "O 0.018 2.508 -0.511", "O 2.230 1.776 -1.592", "O 3.499 0.239 0.001", "O 1.121 0.351 -3.427", "H 2.545 0.125 3.387", "H 0.800 1.659 2.766", "H 0.242 -0.480 3.771", "H -3.607 -0.600 0.735", "H -2.784 -0.912 2.977", "H -3.207 1.308 2.152", "H 0.160 -4.643 0.864", "H -1.526 -4.180 -0.801", "H -2.149 -4.376 1.525", "H 1.877 -1.284 -1.436", "H 1.578 -2.541 -0.204", "H 0.552 -2.476 -1.681", "H 0.456 0.049 -2.768", "H -1.877 4.203 -1.141", "H -2.574 3.291 0.227", "H -3.109 2.914 -1.437", "H 2.778 1.163 -0.965", "H 1.369 2.019 -1.103", "H 2.750 -0.119 0.536", "H 4.054 0.735 0.624", "H 0.632 0.905 -4.056", "H 1.909 1.224 -2.391"], "the products' complex": ["Si -1.253 1.637 2.093", "O -1.158 1.264 0.476", "Si -0.147 1.454 -0.799", "O 1.367 1.276 -0.246", "Si 2.923 0.813 -0.530", "O -0.337 2.940 -1.415", "Si 0.173 4.505 -1.482", "C 0.095 -3.119 -2.328", "O -0.283 -2.158 -1.338", "O -0.440 -1.714 2.032", "C 0.777 -1.644 1.862", "C 1.744 -1.318 2.961", "O 1.352 -1.831 0.689", "O -3.600 -0.066 -0.295", "O -0.527 0.405 -1.969", "O -2.388 -2.517 0.215", "H -2.344 0.823 2.669", "H -1.568 3.079 2.234", "H 0.035 1.345 2.758", "H 3.546 0.437 0.757", "H 3.660 1.958 -1.117", "H 2.957 -0.324 -1.478", "H -0.536 5.298 -0.450", "H 1.634 4.569 -1.243", "H -0.144 5.035 -2.827", "H 0.220 -4.115 -1.874", "H 1.052 -2.795 -2.760", "H -0.663 -3.171 -3.125", "H 0.688 -1.986 -0.059", "H 1.247 -1.359 3.937", "H 2.601 -2.006 2.932", "H 2.131 -0.300 2.790", "H -2.795 0.459 -0.115", "H -3.764 0.053 -1.243", "H -0.445 -0.571 -1.778", "H -1.142 -2.406 -0.891", "H -1.763 -2.254 0.928", "H -2.904 -1.697 0.029"]}, "run_times": ["search by a learned potential (OrbMol-v2) plus a model of solvation (38 atoms): 844 s on 32 vCPUs (Intel Xeon).", "convergence of saddles, with the descents to their ends, by B3LYP-D4 in C-PCM water, in PySCF, 3 runs (38 atoms): 1,308 to 3,214 s each on 16 vCPUs (AMD EPYC, Intel Xeon).", "relaxation of the lowest candidates by B3LYP-D4 in C-PCM water, in PySCF, 3 runs (38 atoms): 942 to 1,431 s each on 16 vCPUs (Intel Xeon).", "vibrations by B3LYP-D4 in C-PCM water, in PySCF, 10 runs (38 atoms): 870 to 1,153 s each on 32 vCPUs (AMD EPYC, Intel Xeon).", "def2-TZVPD single points in PySCF, in four functionals in SMD water, and in ωB97M-V also in C-PCM and a vacuum, 7 runs (38 atoms): 1,278 to 2,451 s each on 8 vCPUs (AMD EPYC, Intel Xeon).", "search by a learned potential (OrbMol-v2) plus a model of solvation, 3 runs (18 to 21 atoms): 274 to 634 s each on 16 vCPUs (AMD EPYC).", "relaxation of the lowest candidates by B3LYP-D4 in C-PCM water, in PySCF, 2 runs (20 to 21 atoms): 205 to 227 s each on 8 vCPUs (AMD EPYC).", "vibrations by B3LYP-D4 in C-PCM water, in PySCF, 3 runs (18 to 21 atoms): 214 to 472 s each on 16 vCPUs (AMD EPYC).", "relaxation of the lowest candidates by B3LYP-D4 in C-PCM water, in PySCF, 3 runs (8 to 18 atoms): 30 to 246 s each on 4 vCPUs (AMD EPYC).", "search by a learned potential (OrbMol-v2) plus a model of solvation, 2 runs (8 to 9 atoms): 22 to 279 s each on 4 vCPUs (AMD EPYC).", "vibrations by B3LYP-D4 in C-PCM water, in PySCF, 2 runs (8 to 9 atoms): 50 to 58 s each on 4 vCPUs (AMD EPYC).", "def2-TZVPD single points in PySCF, in four functionals in SMD water, and in ωB97M-V also in C-PCM and a vacuum, 5 runs (8 to 21 atoms): 44 to 458 s each on 4 vCPUs (AMD EPYC)."]}